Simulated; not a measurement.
{"case": "Al in place of Si at the interface of PtSi(110) on Si(111)", "method": "The results below are calculated by density functional theory, and not measured. Each follows the name of its functional. The learned potential PET-MAD relaxed 298 starting structures. From its lowest and displacements of the best, r²SCAN in our DFT code (PAW, 500 eV, Gaussian smearing of 0.1 eV) relaxed 23 to 0.02 eV/Å on a shifted 3×2 k-mesh, and gave the listed sites' values on 6×4. The slab has a dipole correction. Its two ends are held, at the distance that PET-MAD's relaxation or else the clean cell gave, unless r²SCAN's stress across it was over 0.3 GPa and so reset that. HSE06, also in our DFT code, ran on the whole cell at r²SCAN's structures. Its value is its difference from r²SCAN on 3×2, added to r²SCAN's. Taking that on 2×1 instead moves the energies and shifts that are given by up to 0.04 eV. For 4 of HSE06's sites our DFT code warned that a state with a gap or unpaired electrons might lie lower, which wasn't pursued. Band edges are the bulk crystal's in the same functional, placed in the cell by the potential at its atoms. For the lower density, only each region's lowest site, and any undistorted rival of a distorted one, were relaxed again by r²SCAN in a wider cell, with spin where they had it and values on 3×3. The meshes leave a change of under about 0.03 eV between the densities unresolved. A site has spin only where a moment is given. Nothing has spin–orbit coupling.", "check_against_measurements": "This method failed its check against measurements: r²SCAN missed 14 segregation and partition energies at silicides and germanides by 0.46 eV (root mean square), against 0.28 eV for guessing zero, though nearly all of those rest on one study each and about half weren't at equilibrium. Its shifts at the lowest site missed 22 measured changes in the effective barrier, mostly at unknown densities of dopant, by 0.26 eV, against 0.29 eV for guessing no change, and had the right sign for only 11 of the 15 that were 0.1 eV or more. No measurement tested the segregation energy from the semiconductor's interior, which site is lowest, the barriers themselves, or any value in HSE06 or at the lower density.", "numerical_checks": "In 24 cases at contacts, r²SCAN single points in VASP came within 0.08 eV of our DFT code's for one segregation energy each and any shift, and a finer k-mesh moved those by up to 0.04 eV. A longer search found no lower site for that energy but for a form of Se in Si that only a dense sheet can take. A slab thinner by a fifth moved four dopants' energies at one contact by up to 0.07 eV from the semiconductor's interior and 0.13 eV from the metal's.", "limits": "This is one ordered interface at 0 K, with one dopant atom in each cell. It has no steps, dislocations, vacancies, clusters or second phases, which can dominate a real sample, and nothing tests whether so much of the dopant would dissolve.", "interface": "Calculated figures here are r²SCAN's, unless another method is named. PtSi (MnP type, space group Pnma, with a = 5.61, b = 3.61 and c = 5.95 Å before straining) is laid with its (110) face on Si(111), and its [0 0 1] direction along the semiconductor's [1 0 −1]. The semiconductor has r²SCAN's own lattice, and the contact is strained to fit it, by −2.9% along that direction and −0.1% across it. That leaves it under a mean compression of 2.8 GPa, which a relaxed film lacks. That stress raises a dopant's energy inside the contact by about 0.09 eV for each 5 Å³ that it adds, and does the opposite for one that shrinks the crystal. This orientation was picked because it fits a small cell, and needn't be the one in which a real film grows. Inside the contact, atoms have relaxed 0.09 Å (root mean square) off the strained crystal's sites. The Si ends in a plane of 6 Si. The next plane has 6 Si, and the one over it 5 Pt. At the interface, 3 Si and 1 Pt lie off the contact's own sites, and are counted with it. The bonds from the semiconductor to the contact, up to 1.2 times the sum of the covalent radii, are 6 Si–Si of 2.29 to 2.46 Å. The contact lacks 1 Pt, whose site 3.7 Å over the boundary is empty. The slab has 29 Å of the semiconductor under 16 Å of the contact. The contact's far face is held on the strained crystal's sites, and is bare. Hydrogen closes every bond of the semiconductor's far face. The learned potential PET-MAD searched over where each crystal ends and how the two lie, with single atoms of Pt and Si added or removed, and r²SCAN relaxed 10 of its lowest structures. The lowest of those was taken. Short anneals with that potential then found no lower arrangement of the same atoms, and in r²SCAN another is only 0.17 eV higher. The search may have missed a lower structure, and kept only abrupt ones, so any mixing or further reaction of the two crystals is left out. The structure wasn't compared with a measured one.", "definitions": "The segregation energy is that of the cell with Al on the lowest site found at the interface, less that with it on the lowest found in one side's interior, both in place of Si. It is negative where the dopant prefers the interface, which reaches from about 4.6 Å under the boundary to 3.6 Å over it. The boundary is the height at which Si, below, meets PtSi. The energies in sites count from that lowest site at the interface. Every cell is neutral and has one dopant, so in an interior too the dopants form a sheet. Its carriers can pass to the other side, 1 to 2 nm away, so that reference isn't a bulk crystal's at a set Fermi level. The shift is the doped cell's barrier for electrons less the clean cell's, from the electrostatic potential at the deep atoms of each side, so that it includes any band bending in the first 1 to 2 nm. The barrier for holes changes by as much the other way. A barrier lies between the Fermi level and a band edge of bulk Si, and is negative where the Fermi level is in that band. Al was also tried in place of Pt or as an interstitial, with DFT only where the potential put that near the lowest. Sites that replace different atoms are compared at the chemical potentials that the crystals Si and PtSi set.", "warnings": ["Some of these results are doubtful; see the notes after them."], "dopant_density_in_1e14_per_cm2": 1.3, "segregation_energy_eV": {"from the interior of Si": {"r2SCAN": -1.93, "HSE06": -2.05}, "from the interior of PtSi": {"r2SCAN": 0.07, "HSE06": 0.17}}, "electron_barrier_shift_eV": {"r2SCAN": 0.06, "HSE06": 0.08}, "lowest_site_at_the_interface": {"relaxed_in": "r2SCAN", "place": "the third atomic layer of PtSi", "sort": "in place of Si", "height_over_the_boundary_A": 3.2, "neighbours": "5 Pt at 2.51 to 2.64 Å", "replaces_atom": 137}, "partition_energy_eV": {"inside PtSi less inside Si": {"r2SCAN": -2.0, "HSE06": -2.23}}, "barriers_eV": {"r2SCAN": {"clean": {"for electrons": 0.39, "for holes": 0.38}, "doped": {"for electrons": 0.45, "for holes": 0.32}}, "HSE06": {"clean": {"for electrons": 0.56, "for holes": 0.59}, "doped": {"for electrons": 0.64, "for holes": 0.51}}}, "at_a_lower_density_in_r2SCAN": {"dopant_density_in_1e14_per_cm2": 0.65, "segregation_energy_eV": {"from the interior of Si": -1.92, "from the interior of PtSi": 0.04}, "electron_barrier_shift_eV": 0.03, "neighbours_at_the_interface": "5 Pt at 2.52 to 2.65 Å"}, "sites": [{"relaxed_in": "r2SCAN", "place": "the interior of Si", "sort": "in place of Si", "height_over_the_boundary_A": -14.5, "neighbours": "4 Si at 2.42 to 2.43 Å", "replaces_atom": 52, "counts_as_the_interface": false, "energy_eV": {"r2SCAN": 1.93, "HSE06": 2.05}, "raises_the_upper_ends_levels_against_the_lowers_by_eV": {"r2SCAN": -0.45}}, {"relaxed_in": "r2SCAN", "place": "the sixth atomic layer of Si", "sort": "in place of Si", "height_over_the_boundary_A": -8.2, "neighbours": "4 Si at 2.42 to 2.43 Å", "replaces_atom": 89, "counts_as_the_interface": false, "energy_eV": {"r2SCAN": 1.84}, "raises_the_upper_ends_levels_against_the_lowers_by_eV": {"r2SCAN": -0.4}}, {"relaxed_in": "r2SCAN", "place": "the third atomic layer of Si", "sort": "in place of Si", "height_over_the_boundary_A": -4.2, "neighbours": "4 Si at 2.42 to 2.48 Å", "replaces_atom": 114, "counts_as_the_interface": true, "energy_eV": {"r2SCAN": 1.63, "HSE06": 1.67}, "electron_barrier_shift_eV": {"r2SCAN": 0.37, "HSE06": 0.57}}, {"relaxed_in": "r2SCAN", "place": "the first atomic layer of Si", "sort": "in place of Si", "height_over_the_boundary_A": -0.9, "neighbours": "4 Si at 2.44 to 2.56 Å", "replaces_atom": 125, "counts_as_the_interface": true, "energy_eV": {"r2SCAN": 1.12}, "electron_barrier_shift_eV": {"r2SCAN": 0.32}}, {"relaxed_in": "r2SCAN", "place": "the first atomic layer of PtSi", "sort": "in place of Si", "height_over_the_boundary_A": 1.4, "neighbours": "3 Si at 2.55 to 2.75 Å and 3 Pt at 2.59 to 2.78 Å", "replaces_atom": 126, "counts_as_the_interface": true, "energy_eV": {"r2SCAN": 0.13, "HSE06": 0.05}, "electron_barrier_shift_eV": {"r2SCAN": 0.1, "HSE06": 0.12}}, {"relaxed_in": "r2SCAN", "place": "the third atomic layer of PtSi", "sort": "in place of Si", "height_over_the_boundary_A": 3.1, "neighbours": "4 Pt at 2.44 to 2.61 Å and 1 Si at 2.46 Å", "replaces_atom": 154, "counts_as_the_interface": true, "energy_eV": {"r2SCAN": 0.21}, "electron_barrier_shift_eV": {"r2SCAN": 0.01}}, {"relaxed_in": "r2SCAN", "place": "the third atomic layer of PtSi", "sort": "in place of Si", "height_over_the_boundary_A": 3.2, "neighbours": "5 Pt at 2.51 to 2.64 Å", "replaces_atom": 137, "counts_as_the_interface": true, "energy_eV": {"r2SCAN": 0.0, "HSE06": 0.0}, "electron_barrier_shift_eV": {"r2SCAN": 0.06, "HSE06": 0.08}}, {"relaxed_in": "r2SCAN", "place": "the third atomic layer of PtSi", "sort": "in place of Si", "height_over_the_boundary_A": 3.5, "neighbours": "5 Pt at 2.43 to 2.61 Å and 1 Si at 2.56 Å", "replaces_atom": 152, "counts_as_the_interface": true, "energy_eV": {"r2SCAN": 0.21}, "electron_barrier_shift_eV": {"r2SCAN": 0.03}}, {"relaxed_in": "r2SCAN", "place": "the interior of PtSi", "sort": "in place of Si", "height_over_the_boundary_A": 7.3, "neighbours": "6 Pt at 2.49 to 2.78 Å", "replaces_atom": 145, "counts_as_the_interface": false, "energy_eV": {"r2SCAN": -0.07, "HSE06": -0.17}}, {"relaxed_in": "r2SCAN", "place": "the interior of PtSi", "sort": "in place of Si", "height_over_the_boundary_A": 9.0, "neighbours": "6 Pt at 2.46 to 2.70 Å", "replaces_atom": 169, "counts_as_the_interface": false, "energy_eV": {"r2SCAN": -0.04}}], "change_in_an_electrons_potential_energy": {"about": "In r²SCAN, with the dopant on that lowest site: the median over the other atoms in slices of 4 Å, against the deep atoms of Si.", "height_over_the_boundary_A": [-30, -27, -23, -18, -14, -10, -6, -2, 2, 6, 10, 14, 16], "eV": [0.0, 0.0, 0.0, 0.0, 0.0, 0.0, 0.0, 0.01, 0.01, -0.02, -0.05, -0.06, -0.06]}, "structures": {"about": "Cartesian positions in Å, both relaxed in r²SCAN. The doped one has the lowest site at the interface, and began from PET-MAD's relaxed structure. Atoms count from 1.", "cell": [[0.0, 6.6678, 0.0], [-11.5489, 0.0, 0.0], [0.0, 0.0, 61.2814]], "boundary_z": 38.18, "held_atoms": [1, 2, 8, 9, 15, 16, 22, 23, 29, 30, 36, 37, 43, 44, 45, 46, 47, 48, 179, 180, 181, 182, 183, 184, 185, 203, 204, 205, 206, 207, 208, 209], "clean": ["Si -3.852 2.207 7.995", "Si -1.927 3.318 8.755", "Si -1.927 3.312 11.110", "Si -0.002 4.423 11.896", "Si -0.003 4.419 14.253", "Si -9.627 5.529 15.039", "Si -9.627 5.525 17.397", "Si -5.777 5.540 7.995", "Si -3.852 6.652 8.755", "Si -3.852 6.646 11.109", "Si -1.927 1.089 11.896", "Si -1.927 1.085 14.253", "Si -0.003 2.195 15.039", "Si -0.003 2.191 17.397", "Si -0.002 2.207 7.995", "Si -9.627 3.318 8.755", "Si -9.627 3.312 11.110", "Si -7.702 4.423 11.896", "Si -7.702 4.419 14.253", "Si -5.777 5.529 15.039", "Si -5.777 5.525 17.396", "Si -1.927 5.540 7.995", "Si -0.002 6.652 8.755", "Si -0.002 6.646 11.110", "Si -9.627 1.089 11.896", "Si -9.627 1.085 14.253", "Si -7.702 2.195 15.039", "Si -7.702 2.191 17.397", "Si -7.702 2.207 7.995", "Si -5.777 3.318 8.755", "Si -5.777 3.312 11.109", "Si -3.852 4.423 11.896", "Si -3.852 4.419 14.253", "Si -1.927 5.529 15.039", "Si -1.928 5.524 17.397", "Si -9.627 5.540 7.995", "Si -7.702 6.652 8.755", "Si -7.702 6.646 11.109", "Si -5.777 1.089 11.896", "Si -5.777 1.085 14.253", "Si -3.852 2.195 15.040", "Si -3.852 2.191 17.397", "H -3.852 2.207 6.500", "H -5.777 5.540 6.500", "H -0.002 2.207 6.500", "H -1.927 5.540 6.500", "H -7.702 2.207 6.500", "H -9.627 5.540 6.500", "Si -7.702 6.635 18.183", "Si -7.702 6.631 20.540", "Si -5.777 1.074 21.326", "Si -5.777 1.070 23.684", "Si -3.851 2.179 24.472", "Si -3.851 2.175 26.831", "Si -1.925 3.284 27.621", "Si -1.924 3.279 29.981", "Si 0.004 4.394 30.771", "Si -11.539 4.393 33.133", "Si -9.615 5.519 33.952", "Si -9.627 3.301 18.183", "Si -9.627 3.297 20.540", "Si -7.703 4.408 21.327", "Si -7.704 4.404 23.685", "Si -5.777 5.514 24.467", "Si -5.777 5.509 26.823", "Si -3.851 6.616 27.610", "Si -3.850 6.608 29.966", "Si -1.942 1.057 30.776", "Si -1.953 1.049 33.141", "Si 0.000 2.147 33.860", "Si -3.852 6.635 18.182", "Si -3.853 6.630 20.540", "Si -1.928 1.072 21.326", "Si -1.929 1.067 23.684", "Si -0.005 2.177 24.469", "Si -0.006 2.171 26.826", "Si -9.632 3.282 27.608", "Si -9.634 3.276 29.962", "Si -7.717 4.388 30.742", "Si -7.726 4.386 33.095", "Si -5.800 5.490 33.830", "Si -5.777 3.302 18.183", "Si -5.777 3.298 20.541", "Si -3.852 4.407 21.327", "Si -3.851 4.403 23.685", "Si -1.926 5.512 24.473", "Si -1.924 5.507 26.831", "Si -0.005 6.621 27.628", "Si -0.005 6.619 29.991", "Si -9.616 1.056 30.761", "Si -9.601 1.056 33.121", "Si -7.660 2.169 33.891", "Si -0.003 6.635 18.183", "Si -0.003 6.630 20.540", "Si -9.628 1.073 21.326", "Si -9.628 1.068 23.683", "Si -7.704 2.179 24.467", "Si -7.705 2.174 26.823", "Si -5.781 3.285 27.606", "Si -5.785 3.281 29.960", "Si -3.858 4.380 30.748", "Si -3.864 4.368 33.101", "Si -1.943 5.473 33.883", "Si -1.927 3.301 18.183", "Si -1.927 3.296 20.541", "Si -0.003 4.407 21.327", "Si -0.002 4.402 23.685", "Si -9.629 5.514 24.474", "Si -9.629 5.510 26.834", "Si -7.700 6.620 27.612", "Si -7.696 6.616 29.969", "Si -5.766 1.061 30.747", "Si -5.752 1.060 33.101", "Si -3.867 2.178 33.982", "Si -9.608 5.521 36.344", "Si -7.639 -0.007 37.115", "Si -6.951 -0.052 39.418", "Si -0.013 2.095 36.195", "Si -9.594 3.217 36.851", "Si -9.608 3.187 39.135", "Si -5.817 5.487 36.163", "Si -3.903 6.565 36.942", "Si -4.335 6.084 39.184", "Si -7.605 2.176 36.253", "Si -5.792 3.370 37.217", "Si -5.982 4.201 39.527", "Si -1.959 5.430 36.228", "Si -0.075 6.554 37.040", "Si -0.489 6.509 39.362", "Si -3.883 2.185 36.387", "Si -1.878 3.214 37.075", "Si -1.465 3.092 39.383", "Pt -2.300 5.265 40.411", "Pt -11.103 1.701 40.481", "Pt -11.180 4.496 40.274", "Pt -1.723 0.755 42.190", "Si -10.027 6.392 41.382", "Si -0.925 4.777 42.452", "Si -3.075 2.366 40.935", "Pt -2.536 3.163 43.430", "Pt -11.073 6.275 43.600", "Pt -10.482 2.125 44.845", "Pt -1.793 5.397 45.136", "Si -9.821 4.526 44.544", "Si -1.192 2.918 45.481", "Si -3.062 0.546 44.104", "Si -0.095 2.467 42.759", "Pt -8.281 4.800 40.372", "Pt -5.227 1.336 40.470", "Pt -4.718 3.984 41.656", "Pt -7.609 0.552 41.910", "Si -3.901 6.458 41.647", "Si -6.941 4.788 42.402", "Si -8.968 2.427 41.285", "Pt -8.206 3.086 43.467", "Pt -5.358 6.225 43.523", "Pt -4.724 2.067 44.913", "Pt -7.555 5.384 45.150", "Si -4.067 4.538 44.557", "Si -6.956 2.919 45.561", "Si -8.841 0.473 44.016", "Si -5.951 2.148 42.805", "Pt -2.478 1.158 46.547", "Pt -11.125 4.328 46.629", "Pt -10.481 0.140 48.031", "Pt -1.800 3.454 48.199", "Si -9.838 2.607 47.628", "Si -1.174 0.973 48.625", "Si -3.079 5.241 47.151", "Si -0.178 0.328 45.985", "Pt -2.472 5.855 49.625", "Pt -11.104 2.452 49.676", "Pt -10.495 4.821 51.179", "Pt -1.780 1.503 51.172", "Si -9.821 0.681 50.695", "Si -1.231 5.729 51.818", "Si -3.085 3.313 50.243", "Si -0.193 5.005 49.117", "Pt -2.461 3.920 52.719", "Pt -11.122 0.528 52.673", "Pt -10.461 2.881 54.221", "Pt -1.799 6.273 54.267", "Si -9.849 5.413 53.706", "Si -1.187 3.741 54.781", "Si -3.072 1.388 53.234", "Si -0.204 3.002 52.306", "Pt -8.269 1.156 46.547", "Pt -5.337 4.373 46.639", "Pt -4.711 0.131 48.035", "Pt -7.574 3.476 48.182", "Si -4.054 2.616 47.614", "Si -6.973 0.978 48.618", "Si -8.885 5.240 47.133", "Si -5.983 0.302 45.994", "Pt -8.251 5.853 49.632", "Pt -5.331 2.438 49.654", "Pt -4.718 4.812 51.173", "Pt -7.555 1.508 51.166", "Si -4.046 0.677 50.688", "Si -7.005 5.729 51.817", "Si -8.861 3.320 50.239", "Si -5.976 5.006 49.134", "Pt -8.235 3.920 52.719", "Pt -5.348 0.528 52.673", "Pt -4.686 2.881 54.221", "Pt -7.574 6.273 54.267", "Si -4.074 5.413 53.706", "Si -6.962 3.741 54.781", "Si -8.847 1.388 53.234", "Si -5.978 3.001 52.304"], "doped": ["Si -3.852 2.207 7.984", "Si -1.927 3.318 8.744", "Si -1.929 3.314 11.099", "Si -0.004 4.424 11.886", "Si -0.006 4.420 14.243", "Si -9.630 5.530 15.029", "Si -9.632 5.527 17.386", "Si -5.777 5.540 7.984", "Si -3.852 6.652 8.744", "Si -3.854 6.647 11.099", "Si -1.929 1.090 11.886", "Si -1.931 1.086 14.243", "Si -0.006 2.196 15.029", "Si -0.008 2.192 17.386", "Si -0.002 2.207 7.984", "Si -9.626 3.318 8.744", "Si -9.628 3.314 11.099", "Si -7.703 4.424 11.886", "Si -7.705 4.420 14.243", "Si -5.780 5.530 15.029", "Si -5.782 5.527 17.386", "Si -1.927 5.540 7.984", "Si -0.002 6.652 8.744", "Si -0.004 6.647 11.099", "Si -9.628 1.090 11.886", "Si -9.630 1.086 14.243", "Si -7.705 2.197 15.029", "Si -7.707 2.193 17.386", "Si -7.702 2.207 7.984", "Si -5.777 3.318 8.744", "Si -5.778 3.314 11.099", "Si -3.854 4.424 11.886", "Si -3.856 4.420 14.243", "Si -1.931 5.530 15.029", "Si -1.932 5.526 17.386", "Si -9.626 5.540 7.984", "Si -7.702 6.652 8.744", "Si -7.703 6.647 11.099", "Si -5.779 1.090 11.886", "Si -5.780 1.086 14.243", "Si -3.856 2.197 15.029", "Si -3.857 2.193 17.387", "H -3.852 2.207 6.489", "H -5.777 5.540 6.489", "H -0.002 2.207 6.490", "H -1.927 5.540 6.490", "H -7.701 2.207 6.490", "H -9.626 5.540 6.490", "Si -7.707 6.637 18.173", "Si -7.708 6.633 20.530", "Si -5.783 1.076 21.316", "Si -5.784 1.073 23.674", "Si -3.859 2.183 24.463", "Si -3.859 2.180 26.821", "Si -1.933 3.289 27.611", "Si -1.932 3.286 29.972", "Si -0.003 4.402 30.760", "Si -11.546 4.404 33.122", "Si -9.623 5.530 33.947", "Si -9.632 3.303 18.172", "Si -9.633 3.299 20.530", "Si -7.709 4.410 21.317", "Si -7.711 4.407 23.675", "Si -5.784 5.517 24.457", "Si -5.785 5.513 26.813", "Si -3.859 6.621 27.599", "Si -3.860 6.614 29.954", "Si -1.951 1.063 30.762", "Si -1.962 1.058 33.124", "Si -0.011 2.158 33.843", "Si -3.857 6.637 18.172", "Si -3.859 6.633 20.530", "Si -1.934 1.075 21.316", "Si -1.936 1.071 23.674", "Si -0.012 2.181 24.459", "Si -0.013 2.177 26.816", "Si -9.639 3.287 27.598", "Si -9.642 3.283 29.953", "Si -7.725 4.394 30.736", "Si -7.734 4.393 33.091", "Si -5.810 5.498 33.829", "Si -5.782 3.303 18.173", "Si -5.783 3.300 20.531", "Si -3.858 4.410 21.317", "Si -3.858 4.406 23.675", "Si -1.933 5.516 24.462", "Si -1.932 5.512 26.821", "Si -0.012 6.626 27.616", "Si -0.013 6.626 29.980", "Si -9.624 1.063 30.752", "Si -9.610 1.065 33.112", "Si -7.668 2.176 33.887", "Si -0.008 6.637 18.172", "Si -0.009 6.633 20.530", "Si -9.634 1.075 21.316", "Si -9.635 1.072 23.673", "Si -7.711 2.182 24.457", "Si -7.712 2.179 26.814", "Si -5.789 3.290 27.598", "Si -5.793 3.287 29.953", "Si -3.867 4.388 30.740", "Si -3.873 4.378 33.094", "Si -1.950 5.484 33.872", "Si -1.932 3.303 18.173", "Si -1.933 3.299 20.530", "Si -0.009 4.409 21.317", "Si -0.010 4.405 23.674", "Si -9.636 5.517 24.463", "Si -9.637 5.515 26.823", "Si -7.708 6.624 27.602", "Si -7.706 6.620 29.958", "Si -5.776 1.066 30.736", "Si -5.765 1.065 33.090", "Si -3.878 2.184 33.962", "Si -9.619 5.537 36.340", "Si -7.651 0.002 37.125", "Si -6.973 -0.066 39.440", "Si -0.027 2.113 36.175", "Si -9.608 3.229 36.835", "Si -9.634 3.200 39.117", "Si -5.828 5.499 36.166", "Si -3.909 6.579 36.933", "Si -4.338 6.097 39.176", "Si -7.616 2.184 36.252", "Si -5.795 3.376 37.207", "Si -5.956 4.199 39.522", "Si -1.967 5.448 36.217", "Si -0.086 6.580 37.031", "Si -0.466 6.558 39.361", "Si -3.895 2.193 36.362", "Si -1.899 3.229 37.048", "Si -1.514 3.120 39.355", "Pt -2.305 5.287 40.386", "Pt -11.163 1.787 40.459", "Pt -11.208 4.533 40.208", "Pt -1.719 0.739 42.188", "Al -10.021 6.419 41.383", "Si -0.876 4.798 42.399", "Si -3.079 2.360 40.931", "Pt -2.497 3.185 43.394", "Pt -11.108 6.249 43.679", "Pt -10.470 2.121 44.854", "Pt -1.821 5.377 45.182", "Si -9.813 4.510 44.542", "Si -1.186 2.920 45.458", "Si -3.054 0.524 44.105", "Si -0.091 2.432 42.763", "Pt -8.260 4.741 40.347", "Pt -5.233 1.336 40.479", "Pt -4.705 3.996 41.663", "Pt -7.586 0.546 41.921", "Si -3.905 6.455 41.647", "Si -6.944 4.799 42.385", "Si -8.994 2.393 41.271", "Pt -8.201 3.088 43.444", "Pt -5.355 6.223 43.536", "Pt -4.705 2.073 44.893", "Pt -7.557 5.371 45.157", "Si -4.060 4.525 44.552", "Si -6.949 2.911 45.535", "Si -8.867 0.440 43.988", "Si -5.945 2.160 42.800", "Pt -2.470 1.173 46.535", "Pt -11.126 4.325 46.631", "Pt -10.472 0.137 48.037", "Pt -1.803 3.445 48.214", "Si -9.838 2.600 47.620", "Si -1.174 0.973 48.620", "Si -3.099 5.222 47.172", "Si -0.186 0.324 46.008", "Pt -2.475 5.863 49.618", "Pt -11.102 2.448 49.679", "Pt -10.495 4.819 51.175", "Pt -1.781 1.502 51.178", "Si -9.819 0.679 50.695", "Si -1.232 5.728 51.813", "Si -3.089 3.310 50.247", "Si -0.195 5.003 49.116", "Pt -2.461 3.920 52.719", "Pt -11.122 0.528 52.674", "Pt -10.461 2.881 54.221", "Pt -1.799 6.273 54.267", "Si -9.849 5.413 53.706", "Si -1.187 3.741 54.781", "Si -3.072 1.388 53.234", "Si -0.204 3.004 52.306", "Pt -8.260 1.155 46.531", "Pt -5.348 4.358 46.645", "Pt -4.711 0.137 48.023", "Pt -7.579 3.460 48.190", "Si -4.057 2.611 47.616", "Si -6.972 0.974 48.607", "Si -8.884 5.230 47.136", "Si -5.977 0.300 45.976", "Pt -8.247 5.855 49.629", "Pt -5.333 2.431 49.660", "Pt -4.718 4.815 51.168", "Pt -7.556 1.505 51.173", "Si -4.046 0.674 50.689", "Si -7.002 5.727 51.813", "Si -8.860 3.316 50.240", "Si -5.976 5.003 49.126", "Pt -8.235 3.920 52.719", "Pt -5.348 0.528 52.674", "Pt -4.686 2.881 54.221", "Pt -7.573 6.273 54.267", "Si -4.074 5.413 53.706", "Si -6.962 3.741 54.781", "Si -8.847 1.388 53.234", "Si -5.977 3.003 52.304"]}, "notes_on_the_results": {"warnings": ["On some of the other sites r²SCAN's Fermi level reaches a band edge, which limits their shifts."]}, "run_times": ["r²SCAN relaxation in our DFT code, 24 runs (210 atoms): 260 to 675 s each on 16 vCPUs (AMD EPYC, Intel Xeon).", "search of the dopant's sites with the learned potential PET-MAD (210 atoms): 612 s on 16 vCPUs (Intel Xeon).", "r²SCAN single point in our DFT code, 26 runs (210 atoms): 56 to 840 s each on 16 vCPUs (AMD EPYC).", "HSE06 single point in our DFT code, 6 runs (210 atoms): 338 to 417 s each on 32 vCPUs (AMD EPYC).", "HSE06 single point in our DFT code, 6 runs (210 atoms): 198 to 320 s each on 16 vCPUs (AMD EPYC).", "r²SCAN relaxation in our DFT code, 4 runs (420 atoms): 567 to 681 s each on 32 vCPUs (AMD EPYC).", "r²SCAN single point in our DFT code, 4 runs (420 atoms): 412 to 804 s each on 32 vCPUs (AMD EPYC).", "r²SCAN band edges of a bulk crystal in our DFT code, 2 runs (2 atoms): 5 s each on 16 vCPUs (AMD EPYC).", "HSE06 band edges of a bulk crystal in our DFT code (2 atoms): 7 s on 16 vCPUs (AMD EPYC)."]}